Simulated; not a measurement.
{"formula": "Pd2ZrGa", "space_group": "Fm-3m", "property": "relaxed structure and ground state", "method": {"name": "r²SCAN+rVV10", "program": "dft", "in_general": "The crystal is relaxed with density functional theory in a plane-wave PAW code, using r²SCAN+rVV10, with spin. That is r²SCAN, a meta-GGA functional, with the nonlocal rVV10 term for dispersion forces. DFT starts from a learned potential's guess (PET-MAD or PET-OMat) where that lies near the starting structure, and from the starting structure too where the guess goes far. A few collinear magnetic orders are tried wherever a moment survives, and the relaxation keeps the starting symmetry unless such an order lowers it. All this is at 0 K, for perfectly ordered crystals, without zero-point energy, spin–orbit coupling or a Hubbard U."}, "values": {"volume_Å3_per_atom": 16.29, "density_g_per_cm3": 9.52, "formation_energy_eV_per_atom": -0.754, "cohesive_energy_eV_per_atom": 5.23, "band_gap_eV": 0.0, "magnetic_order": "none"}, "structure": {"cell": {"a": 6.388}, "sites": [["Pd", "8c", 0.25, 0.25, 0.25], ["Zr", "4a", 0, 0, 0], ["Ga", "4b", 0.5, 0.5, 0.5]], "relaxed_in": "r²SCAN+rVV10", "starting_structure": "a calculated one from the Materials Cloud three-dimensional crystals database, as copied in the data set Massive Atomic Diversity", "before_relaxation": {"space_group": "Fm-3m", "cell": {"a": 6.366}, "sites": [["Pd", "8c", 0.25, 0.25, 0.25], ["Zr", "4a", 0, 0, 0], ["Ga", "4b", 0.5, 0.5, 0.5]]}}, "notes_on_the_results": {"notes": ["Relaxed Pd₂ZrGa: space group Fm-3m, 4 atoms in the primitive cell, 16.29 Å³ per atom, 9.52 g/cm³", "Neighbours: Pd has 4 Zr at 2.77 Å, 4 Ga at 2.77 Å and 6 Pd at 3.19 Å. Zr has 8 Pd at 2.77 Å and 6 Ga at 3.19 Å. Ga has 8 Pd at 2.77 Å and 6 Zr at 3.19 Å.", "Formation energy: −0.754 eV per atom, from fcc Pd (space group Fm-3m, ferromagnetic in r²SCAN+rVV10, unlike the real metal; the moments lower it by about 10 meV per atom), ω-Zr (space group P6/mmm, lower in r²SCAN+rVV10 than its usual form) and α-Ga (space group Cmce).", "Magnetism: no moments. No lower state came from starting with parallel or opposed spins.", "Band gap (r²SCAN+rVV10): none, so it is a metal. The density of states at the Fermi level, averaged over about 0.1 eV, is 0.64 per eV per atom."]}, "run_times": {"this_calculation": ["r²SCAN+rVV10 single point, 7 runs: from 3 s (4 atoms, 5×5×5 k-mesh, spin-polarised) to 7 s (8 atoms, 256 k-points, spin-polarised, light settings) on 4 vCPUs (AMD EPYC), summing to 30 s.", "r²SCAN+rVV10 relaxation (4 atoms, 8×8×8 k-mesh, 5 steps): 4 s on 4 vCPUs (AMD EPYC).", "r²SCAN+rVV10 relaxation (4 atoms, 15×15×15 k-mesh, 4 steps): 7 s on 16 vCPUs (AMD EPYC).", "r²SCAN+rVV10 single point with band energies (4 atoms, 9×9×9 k-mesh, bands at 132 k-points): 5 s on 4 vCPUs (AMD EPYC).", "Together these used 4.5 vCPU-minutes."]}}